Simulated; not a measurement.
{"formula": "AgCuFe2O4", "space_group": "P-6m2", "property": "effective masses", "method": {"name": "r²SCAN+U without spin–orbit coupling or phonons, as the bare bands' conductivity masses, averaged over each edge's carriers at 300 K", "program": "The DFT code and BoltzTraP2 26.3.1"}, "notes": ["A carrier's mass is the harmonic mean over directions.", "The distance to the next band is the least at one k-point, among the states within 0.1 eV of the edge.", "The masses are averaged over magnetic domains.", "The moments are held in their order, which a real crystal may have lost at 300 K. Another order, even of nearly the same energy, can halve or double a heavy mass.", "Values are capped at 50 mₑ. A heavier mass is only rough, and the interpolation's noise can make it far too light.", "The magnetic cell is 4 times as large as the crystal's primitive cell. That folds the bands, so the next band can be the same one, brought from another wavevector.", "These masses can depend strongly on the U, and with the same U two codes differed by a quarter in one of our tests. Real carriers in such a crystal may hop as small polarons, which are left out.", "The remaining notes are on the crystal's structure and ground state.", "r²SCAN binds monovalent Cu in oxides too weakly against divalent Cu and the metal, by about 0.1 eV for each Cu atom in our test against measurement. So it makes Cu₂O unstable against CuO and Cu, though the real one is stable.", "In our tests on oxides, the gap in r²SCAN with a U missed measured ones by 0.5 eV on average, and was about as often too wide as too narrow.", "r²SCAN+U can choose the wrong magnetic order, or give one to a crystal that really has none."], "caution": "Some of these results are doubtful; see the notes after them.", "structure": {"cell": {"a": 3.042, "c": 11.935}, "sites": [["Ag", "1a", 0, 0, 0], ["Cu", "1d", "1/3", "2/3", 0.5], ["Fe", "2i", "2/3", "1/3", 0.2606], ["O", "2g", 0, 0, 0.1749], ["O", "2h", "1/3", "2/3", 0.347]], "relaxed_in": "r²SCAN+U (U = 2.5 eV on Fe)", "starting_structure": "a calculated one from the Open Quantum Materials Database"}, "values": {"electron_mass_mₑ": 3.3, "electron_masses_by_direction_mₑ": {"in the ab plane": 2.2, "along c": "over 50"}, "electron_density_of_states_mass_mₑ": 8.8, "effective_density_of_conduction_states_at_300_K_per_cm3": 6.5e+20, "distance_to_the_next_conduction_band_of_its_spin_eV": 0.0, "hole_mass_mₑ": 4.1, "hole_masses_by_direction_mₑ": {"in the ab plane": 2.7, "along c": "over 50"}, "hole_density_of_states_mass_mₑ": 9.6, "effective_density_of_valence_states_at_300_K_per_cm3": 7.5e+20, "distance_to_the_next_valence_band_of_its_spin_eV": 0.0}, "ground_state": {"method": "r²SCAN+U", "program": "dft", "energy_above_hull_meV_per_atom": 59, "magnetic_order": "antiferromagnetic"}, "notes_on_the_results": {"notes": ["Electrons: 2.24 mₑ in the ab plane and 110 along c, with a harmonic mean of 3.33. Their density-of-states mass, with all bands and valleys, is 8.77 mₑ. Two bands of one spin meet at the edge, to within 5 meV.", "Holes: 2.72 mₑ in the ab plane and 310 along c, with a harmonic mean of 4.06. Their density-of-states mass, with all bands and valleys, is 9.63 mₑ. At the edge's own wavevector, the next band of its spin lies 0.49 eV lower. Among the states within 0.1 eV of the edge, that vertical distance falls to zero.", "The gap of these bands, 1.05 eV, is well under HSE06's, 1.82, but HSE06 can overstate the gaps of such compounds, so either may be the nearer.", "The remaining notes are on the crystal's structure and ground state.", "In its magnetic order, a distortion strains the crystal by up to 0.2%, which is averaged out in the structure that is given."], "on_the_method": {"known_error": "We have no test on magnets or on bands as narrow as its electrons' and holes', whose masses depend strongly on the functional and the U, and whose real carriers often hop as small polarons."}}, "run_times": {"this_property": ["r²SCAN+U single point with band energies, 9 runs (32 atoms, 144 k-points, spin-polarised): from 53 s (bands at 2 k-points) to 4.7 min (bands at 248 k-points) on 16 vCPUs (AMD EPYC), summing to 30 min.", "BoltzTraP2, band interpolation and Boltzmann transport (32 atoms, 24 bands, 727 irreducible k-points): 34 s on 4 vCPUs (AMD EPYC).", "Together these used 7.9 vCPU-hours."]}}